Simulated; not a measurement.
{"formula": "Pt2Si", "space_group": "I4/mmm", "property": "relaxed structure and ground state", "method": {"name": "r²SCAN0", "program": "dft", "in_general": "The crystal is relaxed with density functional theory in a plane-wave PAW code, using r²SCAN0, a hybrid of r²SCAN with a quarter of exact exchange, with spin. DFT starts from a learned potential's guess (PET-MAD or PET-OMat) where that lies near the starting structure, and from the starting structure too where the guess goes far. A few collinear magnetic orders are tried wherever a moment survives, and the relaxation keeps the starting symmetry unless such an order lowers it. All this is at 0 K, for perfectly ordered crystals, without zero-point energy, spin–orbit coupling, a Hubbard U or long-range dispersion forces. Here r²SCAN relaxes each crystal first and searches its magnetic orders. r²SCAN0 then relaxes it again on a coarser k-mesh, and its energy is corrected to the usual mesh by the change that r²SCAN shows between the two. In HSE06, where we tested it, that leaves an error of about 2 meV per atom in an insulator, and up to 20 in a metal. Where both functionals give a crystal no moments and a gap of over 0.15 eV, and r²SCAN shows that the coarser mesh displaces its structure, that is corrected in the same way."}, "notes": ["r²SCAN0 began from r²SCAN's result, and ran on a coarser k-mesh. Its energy is corrected to the usual mesh by the change that r²SCAN shows between the two, which in a metal leaves it uncertain by 5 to 20 meV per atom."], "caution": "Some of these results are doubtful; see the notes after them.", "structure": {"cell": {"a": 3.932, "c": 5.858}, "sites": [["Pt", "4d", 0, 0.5, 0.25], ["Si", "2a", 0, 0, 0]], "relaxed_in": "r²SCAN0", "starting_structure": "a measured one from the Crystallography Open Database", "before_relaxation": {"space_group": "I4/mmm", "cell": {"a": 3.948, "c": 5.963}, "sites": [["Pt", "4d", 0, 0.5, 0.25], ["Si", "2a", 0, 0, 0]]}}, "values": {"volume_Å3_per_atom": 15.09, "density_g_per_cm3": 15.34, "band_gap_eV": 0.0, "magnetic_order": "none"}, "measured": ["Measured at an unlisted temperature: a = 3.948 Å and c = 5.963 Å (Zeitschrift für Metallkunde 69, 524, 1978; COD 1539010). The relaxed volume is 2.6% smaller."], "notes_on_the_results": {"notes": ["Relaxed Pt₂Si: space group I4/mmm, 3 atoms in the primitive cell, 15.09 Å³ per atom, 15.34 g/cm³", "Neighbours: Pt has 4 Si at 2.45 Å and 6 Pt (4 at 2.78 and 2 at 2.93 Å). Si has 8 Pt at 2.45 Å [cube]. The shortest Si–Si distance is 3.93 Å.", "Formation energy: −0.969 eV per atom, from fcc Pt (space group Fm-3m; taken without spin, since in our test a weakly magnetic state that lay 0.09 eV per atom lower on a coarse k-mesh couldn't be kept through a relaxation) and Si (space group Fd-3m).", "Magnetism: no moments. No lower state with moments came from a search in r²SCAN, or from a start with high spins in r²SCAN0.", "r²SCAN had relaxed the crystal to 15.44 Å³ per atom.", "Band gap (r²SCAN0): none, so it is a metal."], "on_the_method": {"caveats": ["Formation energy: −0.969 eV per atom, from fcc Pt (space group Fm-3m; taken without spin, since in our test a weakly magnetic state that lay 0.09 eV per atom lower on a coarse k-mesh couldn't be kept through a relaxation) and Si (space group Fd-3m)."]}}, "run_times": {"this_calculation": ["r²SCAN single point, 6 runs (3 atoms): from 3 s (8×8×8 k-mesh) to 7 s (17×17×17 k-mesh) on 4 vCPUs (AMD EPYC), summing to 30 s.", "r²SCAN relaxation (3 atoms, 800 k-points, 7 steps): 8 s on 4 vCPUs (AMD EPYC).", "r²SCAN relaxation (3 atoms, 17×17×17 k-mesh, 6 steps): 7 s on 16 vCPUs (AMD EPYC).", "r²SCAN0 single point, 3 runs (3 atoms, 8×8×8 k-mesh): from 20 s to 63 s (spin-polarised) on 16 vCPUs, summing to 1.9 min.", "r²SCAN0 relaxation (3 atoms, 8×8×8 k-mesh, 6 steps): 54 s on 16 vCPUs (AMD EPYC).", "Together these used 49 vCPU-minutes."]}}